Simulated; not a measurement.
{"formula": "LaNb2Os2", "space_group": "I4/mmm", "property": "relaxed structure and formation energy", "method": {"name": "r²SCAN", "program": "dft", "known_error": "On alloys and other crystals with few anions or none in our tests, it missed measured formation enthalpies by 0.05 eV per atom and volumes by 1.5% on average. Its competing phases and elements may have used any of our builds. Put on one zero, their energies agreed within 0.13 meV per atom in nine of ten, but about one magnetic run in fifty ended in another state."}, "notes": ["A learned potential took the relaxation's first steps, and DFT finished it. No distortion of lower symmetry was looked for, except any that an order of spins or orbitals brings, so the crystal may be unstable against one.", "The values with spin–orbit coupling rest on a further run, with no atom moved. All the others leave it out.", "The hull is built from a list of measured and predicted phases of these elements, in the same method. Most of those were relaxed by a learned potential and then loosely by DFT, which in a few left the potential's cell as it was.", "In our tests the cohesive energies of 22 transition metals missed by 0.4 eV per atom on average, and a compound carries its elements' errors in proportion.", "The states at the Fermi level are averaged over about 0.1 eV.", "Our list of phases has no other structure of this formula, so none was compared."], "structure": {"cell": {"a": 4.445, "c": 10.685}, "sites": [["La", "2a", 0, 0, 0], ["Nb", "4d", 0, 0.5, 0.25], ["Os", "4e", 0, 0, 0.3786]], "relaxed_in": "r²SCAN", "before_relaxation": {"source": "a calculated one from the Open Quantum Materials Database", "space_group": "I4/mmm", "cell": {"a": 4.448, "c": 10.756}, "sites": [["La", "2a", 0, 0, 0], ["Nb", "4d", 0, 0.5, 0.25], ["Os", "4e", 0, 0, 0.3794]]}}, "values": {"formation_energy_eV_per_atom": -0.269, "energy_above_hull_meV_per_atom": 0, "cohesive_energy_eV_per_atom": 6.88, "band_gap_eV": 0.0, "states_at_fermi_level_per_eV_per_atom": 0.62, "unenhanced_sommerfeld_coefficient_mJ_per_K2_per_mol_of_atoms": 1.47, "density_g_per_cm3": 11.09, "volume_Å3_per_atom": 21.11, "magnetic_order": "none", "formation_energy_with_spin_orbit_eV_per_atom": -0.273, "band_gap_with_spin_orbit_eV": 0.0, "states_at_fermi_level_with_spin_orbit_per_eV_per_atom": 0.62, "dimensions_of_bonding": 3, "is_polar": false, "nearest_neighbours_Å": {"Os–Os": 2.6, "Nb–Os": 2.61, "La–Os": 3.4}, "neighbours": {"La": "8 Os at 3.40 Å and 8 Nb at 3.47 Å", "Nb": "4 Os at 2.61 Å, 4 Nb at 3.14 Å and 4 La at 3.47 Å [distorted cuboctahedron]", "Os": "1 Os at 2.60 Å, 4 Nb at 2.61 Å and 4 La at 3.40 Å"}, "lowest_mixture_of_other_formulas": [{"formula": "Nb3Os2", "space_group": "Cmm2", "share_of_atoms": 0.667, "formation_energy_eV_per_atom": -0.296, "structure_is_from": "the Materials Project"}, {"formula": "La7Os3", "space_group": "Pnma", "share_of_atoms": 0.167, "formation_energy_eV_per_atom": -0.198, "structure_is_by_analogy": true}, {"formula": "LaOs", "space_group": "P6_3/mmc", "share_of_atoms": 0.167, "formation_energy_eV_per_atom": -0.174, "structure_is_from": "OQMD"}], "energy_above_that_mixture_meV_per_atom": -9}, "notes_on_the_results": {"notes": ["The formation energy is relative to double hcp La, bcc Nb and hcp Os.", "The relaxed crystal is itself among the listed phases, one from OQMD.", "No lower state came from starting with parallel or opposed spins."]}, "run_times": {"relaxation_and_ground_state": ["The learned potential PET-MAD, first guess at the structure, which DFT may not use (5 atoms): 14 s on 4 vCPUs (AMD EPYC).", "r²SCAN single point, 11 runs: from 8 s (5 atoms, 288 k-points, spin-polarised, light settings) to 29 s (10 atoms, 144 k-points, spin-polarised, light settings) on 4 vCPUs (Intel Xeon), summing to 2.9 min.", "r²SCAN relaxation (5 atoms, 400 k-points, 6 steps): 23 s on 4 vCPUs (Intel Xeon).", "r²SCAN single point with band energies (5 atoms, 400 k-points, bands at 184 k-points): 16 s on 4 vCPUs (Intel Xeon).", "r²SCAN single point with density of states (5 atoms, 243 k-points, 1,944-point k-mesh for the density of states): 15 s on 4 vCPUs (Intel Xeon).", "r²SCAN+SOC single point with density of states (5 atoms, 243 k-points, 1,944-point k-mesh for the density of states): 16 s on 16 vCPUs (Intel Xeon).", "Together these used 20 vCPU-minutes."]}}